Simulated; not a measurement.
{"formula": "BaF", "space_group": "I-43m", "property": "electric field gradients and quadrupole couplings", "method": {"name": "r²SCAN", "program": "dft", "known_error": "In our tests on 74 crystals, none a known magnet or with a U, 83 quadrupole couplings lay typically 10% from the measured ones, but small ones can be far off, and in four salts with nearly degenerate d orbitals Fe's Mössbauer splittings were mostly 1.6 to 3 times too large."}, "notes": ["The gradients are for atoms at rest. Vzz is the tensor's principal value of largest size. A coupling is the size of eQVzz/h, for the isotope's tabulated quadrupole moment Q (Stone, IAEA, INDC(NDS)-0833, 2021).", "The remaining notes are on the crystal's structure and ground state.", "Without a U, r²SCAN can turn an insulating oxide or halide with moments into a metal.", "r²SCAN can give a metal moments that are too large, or that the real one lacks, and can choose the wrong order."], "caution": "Some of these results are doubtful; see the notes after them.", "structure": {"cell": {"a": 8.186}, "sites": [["Ba", "8c", 0.1836, 0.1836, 0.1836], ["F", "8c", 0.3679, 0.3679, 0.3679]], "relaxed_in": "r²SCAN", "starting_structure": "a calculated one from the Alexandria database"}, "values": {"sites": {"Ba": {"Vzz_1e21_V_per_m2": -18.7, "asymmetry": 0.07, "Vzz_axis": "along ⟨111⟩ (towards a neighbouring F)", "isotope": "137Ba", "quadrupole_coupling_size_MHz": 107, "highest_NQR_line_MHz": 53.5}, "F": {"Vzz_1e21_V_per_m2": -0.69, "asymmetry": 0.09}}}, "ground_state": {"method": "r²SCAN", "program": "dft", "energy_above_hull_meV_per_atom": null, "magnetic_order": "antiferromagnetic"}, "notes_on_the_results": {"notes": ["Among the atoms of Ba, Vzz lies along 4 different directions.", "At F, a coarser mesh of k-points may change the gradient by up to a quarter, or by 0.04 × 10²¹ V/m² where it is small.", "The gradients are those of the magnetic state, whose order, uneven filling of the orbitals or slight distortion can give a site a gradient or an asymmetry that the structure's symmetry forbids. Where it makes a site's atoms differ, the largest is given. Vzz runs from −18.7 to −18.2 at Ba and from −0.69 to −0.58 at F. An NQR line leaves out the hyperfine field of that order, which would split it.", "The remaining notes are on the crystal's structure and ground state.", "Each spin is spread over several atoms or lies between them. The spin density's absolute value adds up to 0.38 μB per formula unit, and the moments within atomic spheres, without their signs, to 0.01. The state that counts as parallel spins has a net moment of 0.49 μB per formula unit.", "In its magnetic order, a distortion strains the crystal by up to 0.9% and shifts atoms by up to 0.06 Å, which is averaged out in the structure that is given."]}, "run_times": {"this_property": ["r²SCAN single point with electric field gradients, 2 runs (16 atoms, spin-polarised): 66 s (180 k-points) and 3.2 min (360 k-points) on 16 vCPUs (Intel Xeon)."]}}